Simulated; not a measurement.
{"material": "amorphous SiO₂/largely crystalline HfO₂ with an oxide layer of Ce, at 3.6×10¹⁴ cations/cm²", "family": "thinner and thicker dipole layers between amorphous silica and largely crystalline hafnia", "design": {"dopant": "Ce", "codopant": null, "share": 50, "cations": 4}, "added_cations_1e14_per_cm2": {"Ce": 3.63}, "method": "Learned potentials made this structure. NEP89 quenched the two films, and PET-MAD relaxed them, and then, with every mass set to 25 u, melted the middle of the stack at 5000 K, held it at 3200 K for 4.5 ps, cooled it to 1400 K in 9 ps and then to 100 K, and relaxed it. r²SCAN at 500 eV (PAW, Γ point, dipole correction) then relaxed it for up to 12 steps, towards 0.12 eV/Å. Atoms tagged 0 stayed where the potentials put them, and those tagged 2 moved as one body. The undoped stacks' and crystalline oxides' values were calculated beforehand in the DFT code, with the same PAW files. A threshold shift is the vacuum step of a blank, which is the same stack with a layer of HfO₂, less this stack's. The blank's layer has as many cations as this one. What HSE06 adds to the blank is taken from a blank with eight. No cell was tested for whether bonds still join the silica to the hafnia.", "check_against_measurements": "At this dose the method failed its check. With La, Al and Y, mean shifts from the blank were 0.165 V off, where predicting no shift gives 0.166, though the three came out in the measured order. From the stack with no layer, which wasn't the check's zero, they were 0.05 V off. The measured values were interpolated or scaled from other doses, and the other elements and quantities are unchecked at this one. No measured shift was compared for Ce.", "limits": "There is no silicon channel, gate metal or fixed charge, and the layer was put at the interface by hand. The potentials have no explicit long-range electrostatics. PET-MAD's energies favour large dipoles more than r²SCAN's do, so it probably exaggerates differences between layers. The slab's free faces can set its gap. The melt's height is fixed by an assumed volume for each oxide, which the added thickness mostly repeats.", "note": "This is one small glass. Its step scatters from glass to glass by 0.6 to 1.2 V, depending on the layer, so only the mean of many is a prediction. A state's shares are as the DFT code divides it among the atoms, and another division would give other shares.", "zero_of_the_shifts": "The blank only adds HfO₂ to HfO₂, which should shift nothing, yet its vacuum step lies 0.21 ± 0.05 V from that of the stack with no layer, for an unknown cause. So the zero of these shifts is unsure by about that much, and those from the blank were mostly more negative than the measured ones.", "threshold_shift_of_all_cells_V": {"mean": -0.343, "standard_error": 0.061, "cells": 125, "mean_from_the_stack_with_no_layer": -0.133}, "r2SCAN": {"vacuum_step_hafnia_less_silica_eV": -0.618, "slab_gap_eV": 0.236, "highest_filled_state_shares": {"Si": 0.0, "O": 0.95, "Hf": 0.05, "Ce": 0.0}, "lowest_empty_state_shares": {"Si": 0.0, "O": 0.03, "Hf": 0.0, "Ce": 0.97}, "threshold_shift_V": -0.716, "largest_force_left_eV_per_angstrom": 0.089, "dopants": {"Ce": {"effective_coordination_number": 4.64, "oxygen_bond_angstrom": 2.235, "share_of_its_oxygens_on_Si": 0.5, "share_of_its_oxygens_on_Hf": 0.6}}, "Si_O_Si_bridges": 42, "oxygens_on_one_Si": 12, "O_O_bonds": 0}, "structure_from_the_learned_potentials": {"cell_angstrom": [10.5, 10.5, 28.0], "elements": "Si O O Si Si O O O O Si O O O Si O Si O Si O O O O Si O Si Si Si Si O O Si O O O Si Si Si Si O O O O Si O O O Si O O O O O O O O Si O O O O O O O O O Si O Si O Si O Si O O O Hf O O Hf O Hf Hf Hf O O Hf Hf O Hf O O O Hf O Hf O O O O O Hf Hf O O Hf O Hf O O O O O O Hf Hf O O Hf O O O O O Hf O Hf O O O Hf O Hf O O O Hf Hf O O Hf O O O O Ce O O O O Ce O O Ce O O Ce", "tags": "011110101110101011011100011100110011010010000101001111111101111000100001212211212121211222211211112122212211112111122122121122222212211212112121111111111111", "positions_angstrom": [[6.169, 8.598, 8.385], [0.318, 0.809, 11.723], [9.751, 3.204, 9.611], [9.312, 0.315, 11.367], [9.42, 4.531, 13.565], [3.147, 6.063, 6.626], [0.204, 5.65, 10.39], [7.966, 6.501, 5.882], [5.328, 8.1, 9.663], [7.832, 2.022, 13.503], [0.43, 5.015, 13.823], [3.481, 0.656, 8.045], [2.286, 5.473, 15.635], [1.668, 5.991, 7.316], [6.357, 8.786, 12.018], [1.436, 3.488, 6.017], [1.479, 1.811, 13.852], [1.309, 1.954, 12.274], [7.749, 8.847, 8.576], [2.422, 6.868, 13.473], [5.134, 0.936, 10.111], [1.582, 7.771, 11.27], [9.06, 3.06, 6.362], [9.16, 4.525, 7.007], [2.323, 1.757, 8.233], [10.186, 4.196, 10.824], [5.2, 3.435, 14.241], [0.886, 7.081, 10.008], [2.502, 4.258, 5.004], [5.231, 5.897, 5.226], [8.791, 7.827, 9.314], [9.048, 4.526, 11.958], [0.892, 1.212, 8.755], [1.892, 6.64, 8.796], [5.238, 7.909, 11.245], [1.376, 6.174, 14.528], [6.396, 6.218, 6.37], [2.455, 8.198, 12.553], [6.425, 4.864, 7.307], [9.197, 1.808, 7.396], [6.45, 2.843, 13.245], [5.918, 7.503, 7.225], [6.14, 3.351, 6.73], [2.119, 2.193, 6.681], [5.834, 2.175, 7.799], [2.911, 2.964, 9.144], [3.899, 4.96, 5.653], [8.505, 8.86, 14.33], [10.445, 3.09, 5.422], [4.702, 3.563, 5.981], [2.982, 4.786, 11.147], [2.845, 1.961, 11.579], [10.329, 8.274, 9.639], [7.57, 0.949, 14.652], [5.294, 6.307, 11.55], [3.347, 3.246, 10.65], [4.946, 3.539, 10.975], [9.083, 0.638, 9.784], [7.493, 2.953, 5.847], [0.341, 2.86, 16.777], [8.097, 7.096, 10.581], [9.101, 9.305, 11.786], [0.786, 3.358, 11.669], [9.209, 6.753, 8.213], [0.376, 6.528, 6.395], [5.028, 0.92, 8.464], [8.172, 1.284, 12.096], [9.854, 1.72, 8.878], [5.696, 10.062, 7.964], [9.309, 6.097, 6.765], [1.32, 4.409, 7.376], [4.497, 4.937, 11.802], [7.405, 10.166, 21.179], [0.341, 10.371, 16.051], [2.151, 2.431, 22.944], [5.656, 3.802, 21.469], [0.352, 7.327, 15.016], [9.106, 6.309, 19.367], [3.907, 6.386, 22.572], [0.234, 8.315, 17.747], [2.155, 3.801, 21.471], [7.522, 7.323, 18.837], [9.154, 9.052, 21.472], [5.8, 4.275, 15.451], [5.658, 5.24, 22.995], [6.924, 10.34, 18.315], [1.126, 10.223, 18.013], [7.404, 7.64, 20.987], [0.407, 6.387, 22.572], [0.402, 7.639, 20.987], [9.155, 7.682, 22.945], [5.817, 8.644, 19.328], [7.154, 5.711, 15.918], [5.657, 10.491, 22.994], [0.392, 6.864, 19.045], [4.274, 2.114, 14.344], [3.744, 3.301, 17.188], [6.434, 7.36, 14.764], [2.152, 7.681, 22.947], [8.435, 9.132, 19.14], [2.154, 9.051, 21.473], [7.407, 6.387, 22.571], [3.9, 7.639, 20.988], [10.094, 1.013, 18.39], [0.405, 1.138, 22.569], [0.405, 10.165, 21.181], [0.585, 2.845, 18.755], [5.583, 3.517, 19.359], [2.223, 8.973, 19.31], [6.639, 5.668, 17.961], [0.401, 2.389, 20.985], [3.888, 8.566, 11.838], [9.243, 3.614, 19.355], [6.611, 9.33, 15.152], [4.038, 8.755, 18.258], [9.155, 10.49, 22.995], [3.898, 2.389, 20.986], [7.429, 3.731, 18.492], [0.407, 4.916, 21.182], [2.156, 10.49, 22.996], [2.368, 3.745, 19.375], [5.652, 2.432, 22.94], [3.683, 6.864, 17.878], [3.988, 2.263, 18.853], [2.158, 5.239, 22.997], [3.906, 1.138, 22.57], [9.152, 2.432, 22.941], [3.905, 4.915, 21.182], [5.653, 7.682, 22.943], [9.155, 3.803, 21.469], [5.698, 9.239, 16.92], [7.406, 1.138, 22.568], [3.904, 10.165, 21.182], [8.275, 7.323, 16.842], [0.986, 5.293, 18.097], [5.654, 9.053, 21.471], [2.882, 5.07, 17.441], [7.401, 2.391, 20.985], [8.181, 3.998, 16.654], [9.675, 8.595, 15.988], [9.156, 5.241, 22.995], [4.98, 0.533, 18.664], [7.406, 4.918, 21.179], [2.896, 9.87, 16.863], [8.138, 7.576, 12.663], [8.102, 10.025, 16.625], [8.389, 5.589, 14.204], [7.411, 1.768, 17.927], [5.035, 10.12, 14.082], [9.196, 1.692, 16.387], [2.113, 1.328, 18.72], [2.166, 9.532, 13.419], [5.176, 0.632, 12.225], [4.479, 4.586, 13.346], [9.08, 2.975, 14.022], [2.762, 0.457, 14.935]]}, "structure_after_r2SCAN": {"cell_angstrom": [10.5, 10.5, 28.0], "elements": "Si O O Si Si O O O O Si O O O Si O Si O Si O O O O Si O Si Si Si Si O O Si O O O Si Si Si Si O O O O Si O O O Si O O O O O O O O Si O O O O O O O O O Si O Si O Si O Si O O O Hf O O Hf O Hf Hf Hf O O Hf Hf O Hf O O O Hf O Hf O O O O O Hf Hf O O Hf O Hf O O O O O O Hf Hf O O Hf O O O O O Hf O Hf O O O Hf O Hf O O O Hf Hf O O Hf O O O O Ce O O O O Ce O O Ce O O Ce", "tags": "011110101110101011011100011100110011010010000101001111111101111000100001212211212121211222211211112122212211112111122122121122222212211212112121111111111111", "positions_angstrom": [[6.169, 8.598, 8.385], [0.359, 0.836, 11.714], [9.772, 3.206, 9.61], [9.348, 0.341, 11.371], [9.519, 4.547, 13.576], [3.147, 6.063, 6.626], [0.229, 5.664, 10.408], [7.966, 6.501, 5.882], [5.326, 8.09, 9.653], [7.896, 2.049, 13.529], [0.539, 5.011, 13.835], [3.481, 0.656, 8.045], [2.457, 5.466, 15.615], [1.668, 5.991, 7.316], [6.392, 8.881, 11.961], [1.436, 3.488, 6.017], [1.503, 1.842, 13.844], [1.371, 1.966, 12.257], [7.749, 8.847, 8.576], [2.505, 6.905, 13.472], [5.147, 0.91, 10.128], [1.611, 7.798, 11.28], [9.06, 3.06, 6.362], [9.16, 4.525, 7.007], [2.323, 1.757, 8.233], [10.24, 4.194, 10.814], [5.276, 3.478, 14.258], [0.906, 7.097, 10.02], [2.502, 4.258, 5.004], [5.231, 5.897, 5.226], [8.791, 7.822, 9.323], [9.13, 4.489, 11.98], [0.892, 1.212, 8.755], [1.892, 6.64, 8.796], [5.282, 7.94, 11.24], [1.502, 6.164, 14.542], [6.396, 6.218, 6.37], [2.505, 8.233, 12.551], [6.425, 4.864, 7.307], [9.197, 1.808, 7.396], [6.508, 2.853, 13.25], [5.918, 7.503, 7.225], [6.14, 3.351, 6.73], [2.119, 2.193, 6.681], [5.834, 2.175, 7.799], [2.923, 2.949, 9.168], [3.899, 4.96, 5.653], [8.707, 8.938, 14.336], [10.445, 3.09, 5.422], [4.702, 3.563, 5.981], [3.04, 4.814, 11.148], [2.927, 1.959, 11.611], [10.329, 8.27, 9.65], [7.624, 0.97, 14.663], [5.348, 6.344, 11.582], [3.388, 3.265, 10.663], [4.996, 3.55, 10.976], [9.08, 0.65, 9.795], [7.493, 2.953, 5.847], [0.557, 2.943, 16.819], [8.107, 7.109, 10.608], [9.138, 9.332, 11.785], [0.889, 3.367, 11.612], [9.209, 6.753, 8.213], [0.376, 6.528, 6.395], [5.028, 0.92, 8.464], [8.214, 1.303, 12.121], [9.854, 1.72, 8.878], [5.696, 10.062, 7.964], [9.309, 6.097, 6.765], [1.32, 4.409, 7.376], [4.554, 4.959, 11.8], [7.662, 10.244, 21.21], [0.587, 10.456, 16.057], [2.408, 2.509, 22.976], [5.912, 3.88, 21.5], [0.491, 7.313, 15.072], [9.414, 6.44, 19.36], [4.164, 6.464, 22.603], [0.422, 8.407, 17.751], [2.412, 3.879, 21.502], [7.788, 7.388, 18.888], [9.411, 9.13, 21.503], [5.94, 4.359, 15.415], [5.915, 5.319, 23.026], [7.152, 10.414, 18.337], [1.335, 10.286, 18.057], [7.66, 7.718, 21.019], [0.664, 6.466, 22.603], [0.659, 7.718, 21.018], [9.412, 7.76, 22.976], [6.062, 8.708, 19.333], [7.328, 5.758, 15.955], [5.914, 10.569, 23.026], [0.708, 6.99, 19.072], [4.352, 2.146, 14.358], [3.979, 3.365, 17.208], [6.638, 7.469, 14.704], [2.409, 7.759, 22.978], [8.662, 9.218, 19.132], [2.411, 9.13, 21.504], [7.664, 6.465, 22.602], [4.157, 7.718, 21.02], [10.32, 1.08, 18.418], [0.662, 1.216, 22.6], [0.662, 10.243, 21.212], [0.822, 2.899, 18.811], [5.827, 3.583, 19.382], [2.421, 8.987, 19.319], [6.886, 5.736, 18.007], [0.658, 2.467, 21.016], [3.932, 8.605, 11.83], [9.493, 3.702, 19.362], [6.814, 9.432, 15.186], [4.279, 8.823, 18.294], [9.412, 10.568, 23.026], [4.155, 2.467, 21.017], [7.659, 3.8, 18.547], [0.664, 4.994, 21.213], [2.413, 10.568, 23.027], [2.612, 3.814, 19.387], [5.909, 2.51, 22.972], [3.917, 6.948, 17.828], [4.224, 2.338, 18.889], [2.415, 5.317, 23.028], [4.162, 1.216, 22.601], [9.409, 2.51, 22.972], [4.162, 4.994, 21.213], [5.91, 7.76, 22.974], [9.412, 3.881, 21.5], [5.887, 9.335, 16.92], [7.663, 1.217, 22.599], [4.161, 10.243, 21.213], [8.433, 7.405, 16.814], [1.258, 5.41, 18.129], [5.911, 9.131, 21.502], [3.111, 5.135, 17.427], [7.658, 2.47, 21.016], [8.345, 4.061, 16.654], [9.858, 8.645, 16.011], [9.413, 5.319, 23.026], [5.21, 0.599, 18.691], [7.663, 4.996, 21.21], [3.094, 9.941, 16.875], [8.176, 7.628, 12.708], [8.319, 10.108, 16.635], [8.509, 5.623, 14.212], [7.679, 1.844, 17.961], [5.182, 10.171, 14.033], [9.393, 1.801, 16.413], [2.356, 1.38, 18.724], [2.252, 9.584, 13.412], [5.256, 0.639, 12.248], [4.536, 4.6, 13.344], [9.143, 2.998, 14.055], [2.735, 0.512, 15.005]]}, "run_times": ["melt and quench of 2 cells with the learned potential PET-MAD, 64 runs (156 atoms): 2,606 to 5,207 s each on 4 vCPUs (AMD EPYC, Intel Xeon).", "r²SCAN relaxation, 128 runs (156 atoms): 310 to 4,120 s each on 16 vCPUs (AMD EPYC, Intel Xeon).", "HSE06 single point, 4 runs (156 atoms): 414 to 1,351 s each on 16 vCPUs (AMD EPYC)."]}